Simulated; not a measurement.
{"formula": "Cs4TlPb3F12", "space_group": "Im-3m", "property": "electric field gradients and quadrupole couplings", "method": {"name": "r²SCAN", "program": "dft", "known_error": "In our tests on 74 crystals, 83 quadrupole couplings of various elements lay typically 10% from the measured ones, and within 25% four times in five, though small ones can be far off."}, "notes": ["The gradients are for atoms at rest. Vzz is the tensor's principal value of largest size. A coupling is the size of eQVzz/h, for the isotope's tabulated quadrupole moment Q (Stone, IAEA, INDC(NDS)-0833, 2021). A site's number counts its element's sites in the structure's order.", "Spin–orbit coupling is left out, which can move the gradients at and beside Tl and Pb. In our tests it moved some heavy elements' by next to nothing, and Bi's in Bi₂Se₃ by over half.", "We haven't compared a gradient at Pb with measurement, so the known error doesn't cover it."], "caution": "Some of these results are doubtful; see the notes after them.", "values": {"sites": {"Cs": {"Vzz_1e21_V_per_m2": -1.22, "asymmetry": 0.0, "Vzz_axis": "along ⟨111⟩", "isotope": "133Cs", "quadrupole_coupling_size_MHz": 0.101, "highest_NQR_line_MHz": 0.022}, "Tl": {"Vzz_1e21_V_per_m2": 0.0}, "Pb": {"Vzz_1e21_V_per_m2": -3.34, "asymmetry": 0.0}, "F1": {"Vzz_1e21_V_per_m2": 4.4, "asymmetry": 0.0}, "F2": {"Vzz_1e21_V_per_m2": 7.08, "asymmetry": 0.0}}}, "structure": {"cell": {"a": 9.607}, "sites": [["Cs", "8c", 0.25, 0.25, 0.25], ["Tl", "2a", 0, 0, 0], ["Pb", "6b", 0, 0.5, 0.5], ["F", "12d", 0.25, 0, 0.5], ["F", "12e", 0.2514, 0, 0]], "relaxed_in": "r²SCAN", "starting_structure": "a calculated one from the Alexandria database"}, "ground_state": {"method": "r²SCAN", "program": "dft", "energy_above_hull_meV_per_atom": 43, "magnetic_order": "none"}, "notes_on_the_results": {"notes": ["Among the atoms of Cs, Vzz lies along 4 different directions.", "At Pb, F1 and F2, a coarser mesh of k-points may change the gradient by up to a quarter, or by 0.04 × 10²¹ V/m² where it is small.", "The remaining notes are on the crystal's structure and ground state.", "The ground state's Fermi level lies about 0.6 eV above a gap of about 0.3 eV, with 1 electron between them for every 20 atoms, and about 0.7 eV below a gap of about 2.5 eV, with 1 hole between them for every 20 atoms.", "In our runs, under 1% of the halogen-rich crystals that began from a measured structure were metals without moments. So the real crystal may distort, split its valences or take moments, and have a gap, though HSE06 seldom opened one in such a metal's own structure."]}, "run_times": {"this_property": ["r²SCAN single point with electric field gradients (20 atoms, 8×8×8 k-mesh): 18 s on 16 vCPUs (Intel Xeon).", "r²SCAN single point with electric field gradients (20 atoms, 6×6×6 k-mesh): 44 s on 4 vCPUs (Intel Xeon).", "Together these used 7.7 vCPU-minutes."]}}